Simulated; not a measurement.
{"fragment": "SiOC(CH3)(CHC(CH3)(O))", "formula": "SiC5H7O2", "face": "Rh(100)", "about": "Part of a network of reactions for the thermal atomic layer deposition of Rh on itself. The slab was cut from the crystal at rev-vdW-DF2's lattice (a = 3.811 Å), and is 7.6 Å thick, with its lowest 60% of atoms held. In rev-vdW-DF2 its surface energy is 14% above that of the lowest face that was tried, (111). In rev-vdW-DF2's tests of this slab with Cl, CO and an adatom, a finer k-mesh than the energies' moved an energy of adsorption by up to 0.01 eV (0.6%), a wider cell (where the site was the same) by 0.007 eV (0.4%), and more held layers by 0.02 eV (1.1%), where the percentages are of those energies' mean size.", "method": "Plane-wave PAW DFT. rev-vdW-DF2 made the structures and vibrations, from starts that learned potentials proposed, and r²SCAN+rVV10, optB88-vdW and RPBE are single points on those structures. optB88-vdW is close kin to rev-vdW-DF2, so their agreement shows little, and RPBE has no dispersion, so it binds large fragments too weakly. A star marks what is adsorbed. Each fragment is alone in its cell on a clean face, where a film that grows is crowded and rough. Energies are electronic, with no zero-point energy unless they say so. The slab is Rh80, with its lowest 48 atoms held, in a cell of 1.16 nm² by 25 Å, with a dipole correction. Its k-mesh is 2×2 shifted for structures and 3×3 for energies, which are extrapolated from a Gaussian smearing of 0.2 eV. Each energy had a search for lower electronic states. rev-vdW-DF2's also tested for a magnet, and the other methods have spin only where it found one. Free molecules and solids were relaxed in rev-vdW-DF2 too, in cells and meshes of their own, and each method has one cutoff for them and the slab. Atoms count as bonded within 1.22 times the sum of their covalent radii plus 0.1 Å, and hollows of different stacking aren't told apart. Wavenumbers are with the slab held still, so by the reduced mass the stretch of a bond to one of its atoms is too low, by up to about half where that atom is much the lighter.", "search": "The learned potential PET-MAD relaxed 112 starts, which were made by docking it at random sites. It then tried 96 changes to the lowest. Another learned potential relaxed 144 more starts. DFT relaxed 5 of the proposed structures.", "known_errors": ["Against 9 binding energies of H, O and small molecules on Ru, Rh and Ir, derived from measurements, the mean absolute error was 0.33 eV (29% of the mean size) in rev-vdW-DF2, 0.49 (43%) in r²SCAN+rVV10, 0.33 (29%) in optB88-vdW and 0.29 (25%) in RPBE. In rev-vdW-DF2, all of them were too strong. RPBE's error is mostly that of NH₃ and two alkanes, which it binds too weakly or not at all. In rev-vdW-DF2, 7 differences between them of over 0.2 eV (0.61 on average) were 25% off, and 100% had the right sign. So rev-vdW-DF2 missed our pass mark (0.2 eV and 25%, with differences under 50% off and 85% right in sign). Trends between faces are barely tested. No measured case had a halogen, a precursor or a large ligand, or was on Mo or a compound.", "A random 75 early fragments were searched again, about three times as hard and from another seed. In rev-vdW-DF2 that found a state over 0.1 eV lower (3% of a mean formation energy) in 6 of them, by at most 0.8 eV. The larger ones among them had had about 50 to 65 starts on PET-MAD, where later ones have 112."], "first_starts_that_became_something_else_on_PET-MAD": {"cyclo[C(CH3)(CHC(CH3)(O))OSi]*": 63, "acac* + Si*": 7, "SiOC(CC(CH3)(O))(CH3)* + H*": 2, "[CH3][C]1[CH][C]2([CH3])[O][Si]2[O]1*": 2, "others": 6}, "formation_energy_eV": {"reaction": "5 CH4(g) + 2 H2O(g) + SiH4(g) → SiOC(CH3)(CHC(CH3)(O))* + 10.5 H2(g)", "rev-vdW-DF2": 1.64, "r²SCAN+rVV10": 1.82, "optB88-vdW": 1.61, "RPBE": 4.35, "range": "2.74 eV, 116% of their mean size (0.21 eV without RPBE)", "signs": "agree"}, "in_rev-vdW-DF2": {"bonded": "C to 1 Rh; O to 2 Rh; Si to 4 Rh", "bonds_to_the_slab_Å": {"C5–Rh(s)": [2.2], "O6–Rh(s)": [2.08, 2.17], "Si15–Rh(s)": [2.34, 2.36, 2.37, 2.39]}, "own_bonds_Å": {"C1–C5": 1.52, "C5–O6": 1.4, "C5–C7": 1.49, "C7–C9": 1.35, "C9–C10": 1.49, "C9–O14": 1.38, "O14–Si15": 1.69}, "bader_charge_e": 0.28, "bader_charges_e": {"C1": 0.01, "C5": 0.43, "O6": -0.95, "C7": -0.03, "C9": 0.49, "C10": 0.04, "O14": -1.34, "Si15": 1.44}, "work_function_eV": {"clean": 5.37, "with_it": 4.78}, "d_band_centre_of_the_bonded_atoms_when_clean_eV": -1.69, "largest_move_of_a_slab_atom_Å": 0.21, "wavenumbers_cm-1": "56 100 116 139 173 196 215 223 242 250 273 296 318 360 406 489 515 552 577 730 769 798 890 921 980 1005 1018 1058 1150 1168 1281 1330 1356 1360 1411 1414 1426 1587 2636 2925 2926 2984 3044 3046 3066", "poses_and_their_eV_above_it_on_the_structures_mesh": [["C to 1 Rh; O to 2 Rh; Si to 4 Rh", 0.0], ["C to 1 Rh (×2); O to 2 Rh; Si to 4 Rh", 0.02], ["C to 1 Rh (×2); O to 1 Rh; H to 1 Rh; Si to 4 Rh", 0.03], ["O to 2 Rh; Si to 4 Rh", 0.13]], "structure_Å": "C1 0.00 0.00 2.70; H2 0.97 -0.39 3.04; H3 0.20 0.89 2.04; H4 -0.56 0.41 3.56; C5 -0.84 -1.08 2.04; O6 -2.08 -0.60 1.61; C7 -1.06 -2.28 2.89; H8 -2.10 -2.47 3.16; C9 -0.13 -3.13 3.40; C10 -0.44 -4.28 4.30; H11 -1.50 -4.29 4.59; H12 0.19 -4.24 5.20; H13 -0.20 -5.23 3.78; O14 1.21 -3.06 3.05; Si15 1.56 -3.14 1.41; Rh(s) 0.12 -1.74 0.18; Rh(s) -2.47 0.90 0.08; Rh(s) -2.54 -1.87 0.03; Rh(s) 0.18 -4.52 0.03; Rh(s) 2.92 -4.53 0.06; Rh(s) 2.91 -1.78 0.05"}, "run_times": ["a search for a fragment's poses with the learned potential PET-MAD (95 atoms): 620 s on 16 vCPUs (AMD EPYC).", "relaxations with a learned potential, and not DFT (95 atoms): 32 s on one shared H100.", "rev-vdW-DF2 relaxation of a slab, 6 runs (80 to 95 atoms): 67 to 952 s each on 16 vCPUs (AMD EPYC, Intel Xeon).", "rev-vdW-DF2 single point on a slab, with a search for lower electronic states, 4 runs (80 to 95 atoms): 36 to 544 s each on 16 vCPUs (AMD EPYC).", "r²SCAN+rVV10 single point on a slab, with a search for lower electronic states, 2 runs (80 to 95 atoms): 157 to 221 s each on 16 vCPUs (AMD EPYC).", "optB88-vdW single point on a slab, with a search for lower electronic states, 2 runs (80 to 95 atoms): 96 to 129 s each on 16 vCPUs (AMD EPYC, Intel Xeon).", "RPBE single point on a slab, with a search for lower electronic states, 2 runs (80 to 95 atoms): 64 to 153 s each on 16 vCPUs (AMD EPYC, Intel Xeon).", "rev-vdW-DF2 force constants of an adsorbate by finite differences in the DFT code, 3 runs (95 atoms): 544 to 2,399 s each on 16 vCPUs (AMD EPYC, Intel Xeon)."]}